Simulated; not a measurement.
{"material": "Ir(111) on SrF₂(111) (fluorite structure)", "family": "metal films on oxides and halides", "design": {"metal": "Ir(111)", "substrate": "SrF2(111)"}, "interface": "Ir(111) on SrF₂(111) (fluorite structure)", "metal_structure": "fcc", "model": "A clean film on a clean face, at 0 K. It is strained to a common cell with at least six of its atoms to a layer, and never to a smaller one or a multiple of that, even where the two lattices match, so it usually meets the face at many different sites. The work of adhesion is the work to part them, or twice the metal's surface energy if that is less. The contact angle follows from it by the Young–Dupré equation.", "method": "r²SCAN+rVV10 with PAW at 450 eV, in the DFT code. The learned potential PET-MAD searched for the face's reconstruction and the film's placing, and DFT relaxed the lowest that it found, with the ceramic's lower half held and the film's outer layers rigid. There is no dipole correction. Each material's crystal and surface energy, and an insulator's band edges, were calculated once beforehand, and aren't among this design's timed runs.", "check_against_measurements": {"summary": "The work of adhesion was compared with published wetting, mostly read at second hand (Harding 1970, Ogino 1973, Li 1992, Gladkikh 2015, and others). Nearly all is of liquid drops, whose works were divided by 0.78, the median ratio of the liquids' measured tensions to the calculated surface energies. On 46 pairs, changes were 0.73 J/m² off, against 0.84 for predicting none, but changes of substrate alone were no better than predicting none, and Fe, Co and Ni on silica came out about 1 J/m² too low. So the least change is supported only for a change of metal. A single contact angle, fitted to all pairs, does better, at 0.60. Pairs that reacted in the laboratory were left out, though some are allowed here, such as Ti on MgO. The angle was not scored, and the height and the barrier are unchecked. Three pairs that were found later, on Y₂O₃ and BaTiO₃, were missed by 0.4 to 0.6 J/m², and leave those figures nearly as they are. Only 16 of the listed crystals were compared, so the rest are unchecked, as are films of Sb, Bi and compounds.", "properties": {"work of adhesion": {"bar": "missed, with an error in a change of 0.73 J/m² where at most 0.45 was allowed, and 73% of signs right where 80% were needed", "least_change_taken_as_resolved": "0.8 J/m²"}}, "failed": {"a work of adhesion's change between two substrates": "an error in a change of 0.68 J/m², against a bar of 0.45 and 0.60 for predicting no change"}}, "work_of_adhesion_J_per_m2": 0.54, "work_to_part_J_per_m2": 0.54, "work_to_part_before_sides_relax_J_per_m2": 0.65, "work_to_part_by_PET_MAD_J_per_m2": 0.3, "given_back_as_sides_relax_J_per_m2": {"film": 0.03, "ceramic": 0.07}, "contact_angle_degrees": 144, "metal_surface_energy_J_per_m2": 2.91, "ceramic_surface_energy_mean_of_both_faces_J_per_m2": 0.53, "first_layer_above_highest_ceramic_atom_angstrom": 2.37, "first_layer_to_nearest_ceramic_atom": {"Ir–F": {"least_angstrom": 2.36, "mean_angstrom": 3.03, "film_atoms": 9, "film_atoms_near_the_least": 2, "near_means_within_angstrom": 0.35}, "Ir–Sr": {"least_angstrom": 3.47, "mean_angstrom": 3.69, "film_atoms": 9, "film_atoms_near_the_least": 6, "near_means_within_angstrom": 0.35}}, "in_the_top_angstrom_of_a_cell_of_the_bare_face": "1 F and 1 Sr", "area_angstrom2": 57.5, "film_principal_strains": [0.0021, 0.0021], "angle_as_laid_between_film_shortest_in_plane_bond_and_face_shortest_repeat_degrees": 0.0, "k_mesh": [4, 4, 1], "electron_barrier_with_HSE06_edges_eV": 4.23, "ceramic_HSE06_gap_on_its_mesh_eV": 9.11, "barrier_range_over_the_middle_atoms_eV": 0.25, "barrier_definition": "The bulk's HSE06 conduction edge, lined up on the electrostatic potential at the slab's middle atoms, less the slab's r²SCAN+rVV10 Fermi level. The range is the span of those atoms' line-ups. That span is between single sites of a thin, relaxed slab, and isn't the mean's error. In 173 test designs the innermost atoms alone moved the mean by at most about 0.25 eV.", "bulk_HSE06_and_r2SCAN_edges_seconds_on_16_CPUs": 8, "structure_relaxed_by_PET_MAD": {"cell_angstrom": [[8.151, 0.0, 0.0], [4.075, 7.059, 0.0], [0.0, 0.0, 28.474]], "elements": ["F", "F", "F", "F", "Sr", "Sr", "Sr", "Sr", "F", "F", "F", "F", "F", "F", "F", "F", "Sr", "Sr", "Sr", "Sr", "F", "F", "F", "F", "F", "F", "F", "F", "Sr", "Sr", "Sr", "Sr", "F", "F", "F", "F", "Ir", "Ir", "Ir", "Ir", "Ir", "Ir", "Ir", "Ir", "Ir", "Ir", "Ir", "Ir", "Ir", "Ir", "Ir", "Ir", "Ir", "Ir", "Ir", "Ir", "Ir", "Ir", "Ir", "Ir", "Ir", "Ir", "Ir", "Ir", "Ir", "Ir", "Ir", "Ir", "Ir", "Ir", "Ir", "Ir"], "positions_angstrom": [[4.082, 2.352, 5.5], [6.12, 5.882, 5.5], [8.157, 2.352, 5.5], [10.195, 5.882, 5.5], [2.042, 1.176, 6.324], [4.08, 4.706, 6.324], [6.117, 1.176, 6.324], [8.155, 4.706, 6.324], [0.005, 0.001, 7.172], [2.043, 3.53, 7.172], [4.081, 0.001, 7.172], [6.118, 3.53, 7.172], [2.039, 1.176, 8.812], [4.077, 4.705, 8.812], [6.114, 1.176, 8.812], [8.152, 4.705, 8.812], [0.0, 0.0, 9.662], [2.038, 3.529, 9.662], [4.075, 0.0, 9.662], [6.113, 3.529, 9.662], [4.08, 2.356, 10.542], [6.132, 5.875, 10.537], [8.154, 2.372, 10.537], [10.18, 5.878, 10.512], [4.062, 7.049, 12.14], [2.124, 3.543, 12.195], [8.208, 7.125, 12.196], [6.06, 3.496, 12.23], [4.074, 2.352, 13.086], [6.136, 5.899, 13.005], [8.178, 2.363, 13.005], [10.192, 5.883, 12.995], [2.005, 1.157, 13.712], [4.076, 4.881, 13.998], [6.269, 1.086, 14.005], [8.165, 4.712, 13.635], [13.438, 7.762, 16.386], [12.064, 5.369, 16.305], [14.768, 10.098, 16.427], [10.677, 7.77, 16.304], [9.319, 5.386, 16.41], [12.062, 10.12, 16.433], [16.126, 7.749, 16.426], [14.789, 5.396, 16.434], [17.499, 10.109, 16.435], [14.779, 8.541, 18.607], [13.408, 6.186, 18.558], [16.13, 10.893, 18.595], [12.054, 8.531, 18.557], [10.722, 6.198, 18.496], [13.422, 10.894, 18.612], [17.492, 8.536, 18.594], [16.138, 6.189, 18.612], [18.851, 10.892, 18.617], [16.134, 9.324, 20.76], [14.775, 6.971, 20.76], [13.417, 4.618, 20.76], [13.417, 9.324, 20.76], [12.058, 6.971, 20.76], [10.7, 4.618, 20.76], [10.7, 9.324, 20.76], [9.342, 6.971, 20.76], [7.983, 4.618, 20.76], [13.417, 7.755, 22.974], [12.058, 5.402, 22.974], [14.775, 10.108, 22.974], [10.7, 7.755, 22.974], [9.342, 5.402, 22.974], [12.058, 10.108, 22.974], [16.134, 7.755, 22.974], [14.775, 5.402, 22.974], [17.492, 10.108, 22.974]]}, "structure_relaxed_by_DFT": {"cell_angstrom": [[8.151, 0.0, 0.0], [4.075, 7.059, 0.0], [0.0, 0.0, 28.474]], "elements": ["F", "F", "F", "F", "Sr", "Sr", "Sr", "Sr", "F", "F", "F", "F", "F", "F", "F", "F", "Sr", "Sr", "Sr", "Sr", "F", "F", "F", "F", "F", "F", "F", "F", "Sr", "Sr", "Sr", "Sr", "F", "F", "F", "F", "Ir", "Ir", "Ir", "Ir", "Ir", "Ir", "Ir", "Ir", "Ir", "Ir", "Ir", "Ir", "Ir", "Ir", "Ir", "Ir", "Ir", "Ir", "Ir", "Ir", "Ir", "Ir", "Ir", "Ir", "Ir", "Ir", "Ir", "Ir", "Ir", "Ir", "Ir", "Ir", "Ir", "Ir", "Ir", "Ir"], "positions_angstrom": [[4.082, 2.352, 5.5], [6.12, 5.882, 5.5], [8.157, 2.352, 5.5], [10.195, 5.882, 5.5], [2.042, 1.176, 6.324], [4.08, 4.706, 6.324], [6.117, 1.176, 6.324], [8.155, 4.706, 6.324], [0.005, 0.001, 7.172], [2.043, 3.53, 7.172], [4.081, 0.001, 7.172], [6.118, 3.53, 7.172], [2.039, 1.176, 8.812], [4.077, 4.705, 8.812], [6.114, 1.176, 8.812], [8.152, 4.705, 8.812], [0.0, 0.0, 9.662], [2.038, 3.529, 9.662], [4.075, 0.0, 9.662], [6.113, 3.529, 9.662], [4.077, 2.353, 10.514], [6.127, 5.875, 10.52], [8.152, 2.368, 10.519], [10.178, 5.876, 10.495], [4.053, 7.047, 12.117], [2.132, 3.53, 12.167], [8.199, 7.141, 12.167], [6.035, 3.484, 12.195], [4.066, 2.349, 13.053], [6.126, 5.895, 12.979], [8.169, 2.358, 12.979], [10.181, 5.878, 12.966], [1.993, 1.151, 13.692], [4.056, 4.883, 13.978], [6.258, 1.071, 13.983], [8.155, 4.709, 13.496], [13.428, 7.76, 16.342], [12.059, 5.367, 16.292], [14.753, 10.101, 16.378], [10.671, 7.771, 16.291], [9.31, 5.383, 16.361], [12.051, 10.121, 16.375], [16.117, 7.737, 16.378], [14.784, 5.388, 16.375], [17.495, 10.108, 16.387], [14.773, 8.536, 18.549], [13.405, 6.185, 18.504], [16.128, 10.893, 18.535], [12.052, 8.527, 18.503], [10.707, 6.189, 18.466], [13.417, 10.89, 18.553], [17.492, 8.531, 18.535], [16.134, 6.185, 18.553], [18.845, 10.887, 18.556], [16.128, 9.318, 20.706], [14.769, 6.966, 20.706], [13.411, 4.613, 20.706], [13.411, 9.318, 20.706], [12.052, 6.966, 20.706], [10.694, 4.613, 20.706], [10.694, 9.318, 20.706], [9.336, 6.966, 20.706], [7.977, 4.613, 20.706], [13.411, 7.75, 22.92], [12.052, 5.397, 22.92], [14.769, 10.103, 22.92], [10.694, 7.75, 22.92], [9.336, 5.397, 22.92], [12.052, 10.103, 22.92], [16.128, 7.75, 22.92], [14.769, 5.397, 22.92], [17.486, 10.103, 22.92]]}, "run_times": ["search of a film's placings with PET-MAD (72 atoms): 44 s on 16 vCPUs (AMD EPYC).", "r²SCAN+rVV10 relaxation of a slab, 5 runs (36 to 72 atoms): 23 to 222 s each on 16 vCPUs (AMD EPYC).", "r²SCAN+rVV10 levels of a slab (72 atoms): 84 s on 16 vCPUs (AMD EPYC)."]}